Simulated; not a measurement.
{"formula": "Ag4AuF", "space_group": "P4/mmm", "property": "optical response and colour of a metal", "method": {"name": "r²SCAN", "program": "dft", "known_error": "In our tests on 21 metals, its reflectance near 633 nm missed the measured one by 4 percentage points in the median, but by 19 to 28 in copper, TiN and AuAl₂, and in an earlier test by 38 in VN."}, "notes": ["The spectrum is that of independent particles, without local fields or spin–orbit coupling. The free electrons' damping isn't calculated, but taken as 0.1 eV. The transitions between bands are smeared by 0.1 eV, and their lifetimes, which would smooth peaks and dips, are left out.", "r²SCAN puts the filled d bands of Ag too high, so any transitions from them begin too low, in a true metal by some tenths of an eV.", "The lowest plasmon is taken as the first energy at which ε₁ rises through zero with an ε₂ under 2, or under 5 if that zero is sharp."], "structure": {"cell": {"a": 2.887, "c": 11.479}, "sites": [["Ag", "2g", 0, 0, 0.3597], ["Ag", "2h", 0.5, 0.5, 0.1821], ["Au", "1a", 0, 0, 0], ["F", "1d", 0.5, 0.5, 0.5]], "relaxed_in": "r²SCAN", "starting_structure": "a calculated one from the Alexandria database"}, "values": {"unscreened_plasma_energy_of_free_electrons_eV": 6.29, "least_unscreened_plasma_energy_over_polarisations_eV": 2.78, "polarisation_of_plasmon_and_onset": "across c", "lowest_plasmon_eV": null, "interband_onset_eV": null, "reflectance_percent": {"450 nm": 38, "550 nm": 66, "633 nm": 82, "650 nm": 82}, "permittivity_at_633_nm": {"ε1": -7.8, "ε2": 14}, "interband_ε2": {"0.5 eV": 5.3, "0.75 eV": 3.5, "1 eV": 4.0, "1.25 eV": 16, "1.5 eV": 11, "2 eV": 13, "3 eV": 5.5, "5 eV": 3.7}, "plasmonic_quality_−ε1/ε2_at_633_nm": 0.56, "colour_CIELAB": {"L*": 87, "a*": 3, "b*": 26, "C*": 26}, "sunlight_absorbed_by_an_opaque_piece_percent": 29, "daylight_through_a_10_nm_film_percent": 54, "width_of_hyperbolic_range_eV": 0.55, "absorption_of_a_small_sphere_in_water_um2_per_um3": {"400 to 700 nm": 41, "700 to 1350 nm": 2.4}, "mean_interband_ε2_from_800_to_2500_nm": 8.1}, "ground_state": {"method": "r²SCAN", "program": "dft", "energy_above_hull_meV_per_atom": 28, "magnetic_order": "none"}, "notes_on_the_results": {"notes": ["A reflectance is a flat surface's at normal incidence, and the colour is that of its mirror reflection in daylight. They and ε are means over polarisations. The film is free-standing, and the sunlight is AM1.5G. The sphere is far smaller than the wavelength, and a value for a range is a mean over photon energy.", "The crystal is so anisotropic that the film is calculated from the whole tensor of ε, and not from its mean. The film's value is the daylight that passes through flat grains which are much wider than the wavelength, averaged over all their orientations, for unpolarised light that falls face on. A single crystal 10 nm thick would pass 45 to 69%, depending on its orientation. A film whose grains are far smaller than its thickness would pass 48%, by Bruggeman's effective medium. We haven't tested either model of the grains against a measured film, and grains of a size between them can give a value outside both.", "The free electrons' plasma energy is 6.29 eV (7.4 across c and 2.8 along c). The plasmon is given for light polarised across c, where the crystal conducts best. That polarisation's ε₁ first rises through zero at 3.70 eV, but with an ε₂ of 4.3 that is too damped to count as a plasmon. With such a loss a zero counts only if its width is under a fifth of its energy, and this one's width is more than that energy. That polarisation has no plasmon up to 24 eV.", "Up to 8 eV, the mean ε₂ of the transitions between bands has local peaks of 16 at 1.3 eV, 14 at 1.9 eV and 5.9 at 3.2 eV. For light polarised across c, the ε₂ of the transitions between bands is already over 1 at 0.3 eV, the lowest energy that is looked at, so no onset is given.", "At 633 nm, by axis, ε is −9.9 + 1.7i across c and −3.6 + 39i along c. Depending on the polarisation, it reflects 91% across c and 65% along c, a contrast of 25 points by the unrounded values.", "Between 0.5 and 5 eV, a small sphere of it in water absorbs with its most prominent peak at 2.58 eV, where its cross-section for each volume is 69 μm² per μm³ and ε is −2.8 + 2.9i for the polarisation that absorbs most. The sphere's plasmon needs ε₁ near −3.5 and a small ε₂.", "From 0.59 eV to 1.14 eV the crystal is hyperbolic: ε₁ is negative for one polarisation and positive for another, and in both larger in size than ε₂. The loss matters least at 0.93 eV, where ε is −60 + 9.2i across c and 29 + 4.4i along c. Its lower end is set by the positive ε₁, and just beyond it ε is 4.1 + 4.9i along c. Its upper end is set by the positive ε₁, and just beyond it ε is 34 + 36i along c."]}, "run_times": {"this_property": ["r²SCAN single point with independent-particle optics (6 atoms, 676 k-points, 338-point k-mesh for the optics, 83 bands, k·p interpolation between the k-points): 52 s on 4 vCPUs (AMD EPYC)."]}}